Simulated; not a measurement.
{"formula": "LiY(BH4)4", "space_group": "P-42m", "property": "one free layer's structure and bands, and the energy to peel it off the crystal", "method": {"name": "r²SCAN+rVV10, with HSE06 for the gap that is marked so", "program": "dft", "known_error": "In our tests its exfoliation energies lay within the wide scatter of measurements for three crystals and 35% under the one measurement for a fourth, the gaps of 11 monolayers were on average a fifth narrower than tunnelling spectra give on a substrate (which itself narrows them), and the ionisation energies of three dichalcogenides were within 0.15 eV of the usual values on a substrate, so that with the narrow gaps their affinities came out 0.4 to 0.6 eV too large, while wide-gap BN's ionisation energy was 1.5 eV too small. Those tests were all without HSE06."}, "notes": ["Here k is in the reciprocal vectors of the layer's cell.", "The layer's values leave out spin–orbit coupling.", "The shortest contact between the crystal's layers is H–H.", "The layer was relaxed with about 14 Å of vacuum between its images, keeping its symmetry, and wasn't tested for distortions or unstable vibrations. Its cell is converged to about 0.3% by its stress, with any steps made between relaxations in fixed cells.", "The space group and the ground state are the bulk crystal's, as are the sizes of the errors in the later notes, though their warnings about the method hold for the layer too.", "The remaining notes are on the crystal's structure and ground state.", "The gap in r²SCAN+rVV10 is typically 20 to 30% too narrow, by our tests."], "caution": "Some of these results are doubtful; see the notes after them.", "structure": {"free_layer": {"layer_group_in_its_standard_setting": "p-42m", "cell": {"a": 6.128, "b": 6.128, "gamma": 90.0}, "columns": ["element", "x", "y", "height_Å"], "atoms": [["Li", 0.0, 0.0, 0.0], ["Y", 0.5, 0.5, 0.0], ["B", 0.2522, 0.2522, -1.228], ["B", 0.7478, 0.7478, -1.228], ["B", 0.2522, 0.7478, 1.228], ["B", 0.7478, 0.2522, 1.228], ["H", 0.1316, 0.1316, -1.816], ["H", 0.8684, 0.8684, -1.816], ["H", 0.214, 0.4448, -1.482], ["H", 0.4448, 0.214, -1.482], ["H", 0.5552, 0.786, -1.482], ["H", 0.786, 0.5552, -1.482], ["H", 0.2345, 0.7655, -0.002], ["H", 0.7655, 0.2345, -0.002], ["H", 0.2345, 0.2345, 0.002], ["H", 0.7655, 0.7655, 0.002], ["H", 0.214, 0.5552, 1.482], ["H", 0.4448, 0.786, 1.482], ["H", 0.5552, 0.214, 1.482], ["H", 0.786, 0.4448, 1.482], ["H", 0.1316, 0.8684, 1.816], ["H", 0.8684, 0.1316, 1.816]], "relaxed_in": "r²SCAN+rVV10"}, "bulk_crystal": {"cell": {"a": 6.128, "c": 5.538}, "sites": [["Li", "1a", 0, 0, 0], ["Y", "1d", 0.5, 0.5, 0], ["B", "4n", 0.2517, 0.2517, 0.2197], ["H", "4n", 0.131, 0.131, 0.3258], ["H", "4n", 0.2344, 0.2344, 0.9974], ["H", "8o", 0.2131, 0.4442, 0.2664]], "relaxed_in": "r²SCAN+rVV10", "starting_structure": "a calculated one from the Materials Project"}}, "values": {"exfoliation_energy_meV_per_Å2": 7.7, "exfoliation_energy_meV_per_atom": 13, "exfoliation_energy_from_a_better_stacking_meV_per_Å2": 8.1, "layer_band_gap_eV": 6.39, "layer_gap_is_direct": false, "layer_least_direct_gap_eV": 6.56, "layer_valence_top_at": "M", "layer_conduction_bottom_at": "a point near k = (0.2, 0.07)", "layer_band_gap_hse06_eV": 7.27, "layer_ionisation_energy_eV": 8.41, "layer_electron_affinity_eV": 2.02, "layer_magnetic_order": "none", "layer_thickness_between_outermost_nuclei_Å": 3.63, "layer_strain_when_freed_percent": 0.0, "layer_spacing_in_the_crystal_Å": 5.54, "shortest_contact_between_layers_Å": 2.51}, "ground_state": {"method": "r²SCAN+rVV10", "program": "dft", "energy_above_hull_meV_per_atom": 15, "magnetic_order": "none"}, "notes_on_the_results": {"notes": ["By an estimate from runs of rigid layers, whose atoms were then relaxed, the crystal would gain 0.3 meV/Å² by sliding its layers to another stacking.", "Where the edges lie is less sure than the gap, since other valleys may come close.", "In HSE06, by the DFT code, at the same positions and without spin–orbit coupling, the layer's gap is 7.27 eV, indirect by 0.16 eV. The crystal's gap in HSE06 is 6.95 eV.", "The remaining notes are on the crystal's structure and ground state.", "The crystal's relaxation began in space group P-42c with 44 atoms in the primitive cell, and ended within 0.03 Å of the higher symmetry of space group P-42m."]}, "run_times": {"this_property": ["r²SCAN+rVV10 single point, 6 runs (22 atoms): from 11 s to 26 s (both of those: 80 k-points) on 4 vCPUs, summing to 98 s.", "r²SCAN+rVV10 relaxation in a fixed cell, 3 runs (22 atoms, 4 steps): from 7 s to 10 s (both of those: 16 k-points, cell with vacuum) on 16 vCPUs (AMD EPYC), summing to 25 s.", "r²SCAN+rVV10 single point with band energies, 3 runs (22 atoms, 16 k-points, cell with vacuum): from 9 s (bands at 10 k-points) to 12 s (bands at 31 k-points) on 16 vCPUs (AMD EPYC), summing to 31 s.", "HSE06 single point with band energies (22 atoms, 18 k-points, bands at 4 k-points, cell with vacuum): 17 s on 32 vCPUs (AMD EPYC).", "HSE06 single point with band energies (22 atoms, 36 k-points, bands at 6 k-points): 14 s on 16 vCPUs (AMD EPYC).", "Together these used 34 vCPU-minutes."]}}